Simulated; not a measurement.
{"formula": "BaZnO2", "space_group": "Pnma", "property": "band gap", "method": {"name": "HSE06, without phonons or spin–orbit coupling, but for the values that name the coupling", "program": "dft", "known_error": "In our tests on 31 oxides and halides of Zn, Cd, Ga, In, Ge, Sn or Sb, HSE06's gap was nearly always narrower than the measured one, by 0.55 eV on average."}, "notes": ["HSE06's band edges were sought on its k-mesh, at points where the ground state's bands lie at or near their edges, and where its own levels pointed to a narrower gap. So a place that symmetry doesn't fix is usually taken from those bands, and is only rough.", "Coordinates of k are in the reciprocal axes of the conventional cell."], "caution": "The crystal's structure or ground state is in some doubt; see the notes after the results.", "values": {"band_gap_eV": 3.93, "gap_type": "indirect", "valence_top_at": "near k = (0.35, 0.18, 0)", "conduction_bottom_at": "Γ", "least_direct_gap_eV": 3.98, "least_direct_gap_at": "Γ", "band_gap_with_spin_orbit_eV": 3.93}, "structure": {"cell": {"a": 6.021, "b": 3.486, "c": 12.434}, "sites": [["Ba", "4c", 0.0722, 0.25, 0.1576], ["Zn", "4c", 0.3946, 0.25, 0.9286], ["O", "4c", 0.2012, 0.25, 0.5129], ["O", "4c", 0.2497, 0.25, 0.7954]], "relaxed_in": "r²SCAN", "starting_structure": "a calculated one from the Alexandria database"}, "ground_state": {"method": "r²SCAN", "program": "dft", "energy_above_hull_meV_per_atom": 42, "band_gap_eV": 2.89, "magnetic_order": "none"}, "notes_on_the_results": {"notes": ["Spin–orbit coupling doesn't change the gap in r²SCAN on this structure, and so is taken not to change HSE06's.", "The remaining notes are on the crystal's structure and ground state.", "The crystal lies 42 meV per atom above another structure of this formula, a measured one (COD 1540010) in space group P3_121."]}, "run_times": {"this_property": ["HSE06 single point with band energies (16 atoms, 32 k-points, bands at 5 k-points): 29 s on 16 vCPUs (AMD EPYC).", "r²SCAN+SOC single point with band energies (16 atoms, 32 k-points, with a search for the band edges over many further k-points): 22 s on 16 vCPUs (AMD EPYC).", "Together these used 14 vCPU-minutes.", "Of these, the runs added for a study of the band edges with spin–orbit coupling (methods run: r²SCAN+SOC) used 5.9 vCPU-minutes.", "A calculation may also rest on runs that weren't added for it."]}}